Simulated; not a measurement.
{"material": "amorphous Co₈₉B₁₁", "nominal_atomic_percent": {"B": 11.0, "Co": 89.0}, "how_its_cells_were_made": "The learned potential PET-OMat-S 1.0 cooled 4 melts of about 100 atoms (starting temperature 2500 to 2900 K) at 70 to 80 K/ps, with its pressure corrected to DFT's, to 45% of their starting temperature, and then to 300 K in a few ps. VASP, in r²SCAN at one k-point, with collinear spin from a ferromagnetic start, then relaxed each glass's atoms and volume at 0 K. So fast a quench leaves more disorder than a real glass has, and the composition may really crystallise or unmix.", "cell": "Number 4 of 4. One cell's values scatter about the glass's.", "atoms_in_the_cell": {"B": 11, "Co": 89}, "structure": {"method": "A learned potential's quench, relaxed in r²SCAN by VASP.", "cubic_cell_side_angstrom": 10.089, "positions_angstrom": {"B": [[4.89, 5.58, 7.81], [7.78, 2.46, 8.45], [1.66, 7.84, 7.16], [1.47, 5.43, 4.47], [3.75, 5.34, 6.52], [7.91, 9.69, 1.24], [5.35, 7.77, 0.76], [7.98, 5.66, 1.12], [3.04, 5.58, 3.5], [5.03, 2.12, 2.66], [9.89, 8.06, 3.8]], "Co": [[6.16, 9.49, 9.88], [5.09, 6.37, 3.86], [1.52, 5.82, 6.72], [5.36, 8.88, 7.54], [6.58, 0.67, 4.39], [9.9, 8.96, 1.9], [6.06, 7.04, 8.8], [0.54, 5.2, 9.06], [7.69, 1.39, 0.14], [4.87, 0.67, 6.1], [6.75, 0.7, 7.7], [8.76, 8.99, 9.7], [0.57, 1.56, 6.17], [1.26, 6.77, 2.95], [1.33, 8.11, 5.17], [3.05, 2.17, 2.23], [4.17, 9.31, 1.46], [0.09, 0.07, 4.21], [9.15, 0.79, 8.24], [6.32, 0.61, 2.06], [7.33, 6.79, 4.42], [8.23, 6.34, 9.21], [7.1, 5.0, 2.94], [0.46, 3.9, 5.48], [8.83, 2.8, 6.84], [2.94, 4.92, 8.51], [4.73, 1.46, 0.6], [2.98, 8.43, 3.44], [9.86, 7.34, 7.78], [3.61, 7.19, 7.45], [7.77, 6.62, 6.7], [0.03, 0.91, 0.52], [6.63, 8.78, 5.53], [6.64, 2.47, 6.05], [2.88, 2.01, 6.61], [7.78, 8.7, 7.73], [2.81, 9.5, 7.18], [8.35, 3.14, 1.87], [2.48, 0.23, 5.02], [9.02, 2.36, 4.4], [7.68, 4.1, 9.79], [2.51, 0.66, 0.33], [4.0, 6.49, 9.83], [1.48, 1.28, 8.46], [4.29, 8.6, 5.36], [5.86, 2.44, 8.88], [9.28, 5.0, 7.29], [0.95, 9.21, 9.22], [7.39, 7.72, 1.16], [3.08, 6.64, 5.11], [6.72, 2.84, 3.62], [9.76, 6.24, 5.02], [8.97, 8.37, 5.61], [5.3, 4.53, 9.39], [6.86, 4.53, 7.48], [3.4, 2.72, 9.03], [1.57, 3.16, 0.34], [4.36, 2.39, 4.62], [1.88, 4.22, 2.67], [4.27, 0.73, 8.42], [9.83, 4.74, 1.07], [8.92, 6.65, 2.64], [3.72, 8.78, 9.36], [1.8, 0.18, 2.54], [2.94, 4.18, 5.13], [5.69, 4.51, 5.15], [0.45, 9.53, 6.89], [9.69, 4.51, 3.38], [7.97, 8.91, 3.38], [10.02, 7.11, 0.45], [0.47, 2.34, 2.32], [4.59, 3.49, 7.05], [1.97, 5.69, 0.81], [4.54, 4.21, 2.97], [9.64, 2.92, 9.29], [8.38, 0.5, 5.93], [3.69, 4.14, 0.86], [4.3, 0.33, 3.51], [1.23, 3.45, 7.65], [5.89, 5.78, 1.17], [8.61, 0.96, 2.58], [8.03, 4.48, 5.23], [3.8, 6.77, 1.99], [2.08, 8.24, 1.07], [5.53, 6.63, 6.21], [1.71, 2.24, 4.25], [6.08, 3.25, 1.27], [5.69, 8.43, 3.06], [1.87, 7.09, 9.02]]}}, "density": {"method": "The volume that VASP's r²SCAN gave after the learned potential's quench.", "known_error": "Against 31 measured amorphous metals it was 3% high on average, and its root-mean-square error in a change was 9%.", "g_per_cm3": 8.67}}